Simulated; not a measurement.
{"formula": "Bi4Ti3O12", "space_group": "Cc", "property": "relaxed structure and formation energy", "method": {"name": "r²SCAN", "program": "dft", "known_error": "On oxides and halides in our tests, it missed measured formation enthalpies by 0.07 eV per atom and volumes by 1% on average. Its competing phases and elements may have used any of our builds. Put on one zero, their energies agreed within 0.13 meV per atom in nine of ten, but about one magnetic run in fifty ended in another state."}, "notes": ["A learned potential took the relaxation's first steps, and DFT finished it. No distortion of lower symmetry was looked for, except any that an order of spins or orbitals brings, so the crystal may be unstable against one.", "The values with spin–orbit coupling rest on a further run, with no atom moved. All the others leave it out. In our tests on four compounds of Pb, formation energies lay 0.12 eV per atom below measured enthalpies on average without the coupling, and 0.03 below with it.", "The hull is built from a list of measured and predicted phases of these elements, in the same method. Most of those were relaxed by a learned potential and then loosely by DFT, which in a few left the potential's cell as it was.", "In our tests the cohesive energies of 22 transition metals missed by 0.4 eV per atom on average, and a compound carries its elements' errors in proportion.", "Without spin–orbit coupling, which lowers free atoms of Tl, Pb, Bi and Po, the cohesive energy is too high.", "A label such as Bi1 counts that element's sites, in the structure's order.", "The formation energy is relative to rhombohedral Bi, ω-Ti (lower in r²SCAN than its usual form) and O₂ molecules.", "With spin–orbit coupling a gap in r²SCAN is usually too narrow, so it needn't be nearer the real one than the gap without."], "caution": "Some of these results are doubtful; see the notes after them.", "structure": {"cell": {"a": 33.182, "b": 5.397, "c": 5.457, "beta": 90.08}, "sites": [["Bi", "4a", 0, 0.2411, 0], ["Bi", "4a", 0.0768, 0.2506, 0.4926], ["Bi", "4a", 0.2231, 0.2552, 0.474], ["Bi", "4a", 0.3564, 0.2501, 0.4682], ["Ti", "4a", 0.161, 0.2487, 0.9239], ["Ti", "4a", 0.2917, 0.2468, 0.9266], ["Ti", "4a", 0.4182, 0.2478, 0.921], ["O", "4a", 0.0394, 0.4969, 0.2196], ["O", "4a", 0.0395, 0.0021, 0.7149], ["O", "4a", 0.1088, 0.2155, 0.9177], ["O", "4a", 0.1687, 0.4665, 0.6263], ["O", "4a", 0.1787, 0.0148, 0.1738], ["O", "4a", 0.234, 0.3142, 0.879], ["O", "4a", 0.2844, 0.0405, 0.6053], ["O", "4a", 0.3014, 0.4702, 0.1718], ["O", "4a", 0.3503, 0.1766, 0.8757], ["O", "4a", 0.4014, 0.4706, 0.1771], ["O", "4a", 0.4148, 0.0499, 0.6033], ["O", "4a", 0.471, 0.301, 0.9094]], "relaxed_in": "r²SCAN", "before_relaxation": {"source": "a calculated one from the Materials Project", "space_group": "Cc", "cell": {"a": 33.141, "b": 5.387, "c": 5.44, "beta": 90.03}, "sites": [["Bi", "4a", 0, 0.241, 0], ["Bi", "4a", 0.077, 0.2493, 0.4925], ["Bi", "4a", 0.2234, 0.2549, 0.4822], ["Bi", "4a", 0.3565, 0.2524, 0.4759], ["Ti", "4a", 0.1611, 0.2481, 0.9349], ["Ti", "4a", 0.2921, 0.2465, 0.9366], ["Ti", "4a", 0.4185, 0.2474, 0.9295], ["O", "4a", 0.0393, 0.498, 0.227], ["O", "4a", 0.0396, 0.0017, 0.7227], ["O", "4a", 0.1086, 0.2089, 0.9317], ["O", "4a", 0.1684, 0.4637, 0.6367], ["O", "4a", 0.1794, 0.0177, 0.1901], ["O", "4a", 0.2342, 0.3161, 0.8938], ["O", "4a", 0.2845, 0.0447, 0.6161], ["O", "4a", 0.3021, 0.4665, 0.1904], ["O", "4a", 0.3507, 0.1744, 0.8895], ["O", "4a", 0.4012, 0.4681, 0.1913], ["O", "4a", 0.4157, 0.0536, 0.6115], ["O", "4a", 0.4715, 0.306, 0.9214]]}}, "values": {"formation_energy_eV_per_atom": -2.288, "energy_above_hull_meV_per_atom": 0, "cohesive_energy_eV_per_atom": 5.3, "band_gap_eV": 2.76, "gap_is_direct": false, "least_direct_gap_eV": 2.86, "density_g_per_cm3": 7.96, "volume_Å3_per_atom": 12.86, "magnetic_order": "none", "formation_energy_with_spin_orbit_eV_per_atom": -2.185, "band_gap_with_spin_orbit_eV": 2.56, "least_direct_gap_with_spin_orbit_eV": 2.66, "dimensions_of_bonding": 3, "is_polar": true, "nearest_neighbours_Å": {"Ti–O": 1.74, "Bi–O": 2.19}, "neighbours": {"Bi1 and Bi2": "6 O at 2.19 to 2.76 Å [1 more O at 3.09 to 3.10 Å]", "Bi3": "7 O (6 at 2.26 to 2.56 and 1 at 3.02 Å) [2 more O at 3.14 to 3.18 Å]", "Bi4": "8 O at 2.27 to 2.75 Å [2 more O at 3.14 to 3.22 Å]", "Ti1": "6 O (5 at 1.74 to 2.06 and 1 at 2.46 Å) [TiO₆ octahedron, uneven bonds, angles 73 to 104°]", "Ti2": "6 O at 1.83 to 2.09 Å [TiO₆ octahedron, uneven bonds, angles 81 to 101°]", "Ti3": "6 O at 1.78 to 2.30 Å [TiO₆ octahedron, uneven bonds, angles 77 to 102°]", "O1 and O2": "4 Bi at 2.19 to 2.46 Å", "O3 and O12": "1 Ti at 1.74 to 1.78 Å and 2 Bi at 2.44 to 2.76 Å", "O4": "2 Ti at 1.91 and 2.02 Å (156° apart) and 2 Bi at 2.29 and 3.02 Å", "O5 and O10": "2 Ti at 1.93 to 2.10 Å (146 to 147° apart) and 2 Bi at 2.34 to 2.56 Å", "O6 and O9": "2 Ti (1 at 1.97 to 2.00 and 1 at 2.30 to 2.46 Å) and 2 Bi at 2.26 to 2.41 Å", "O7": "2 Ti at 1.85 and 2.09 Å (151° apart) and 2 Bi at 2.45 and 2.75 Å", "O8": "2 Ti at 1.83 and 2.09 Å (160° apart) and 2 Bi at 2.62 and 2.71 Å", "O11": "2 Ti at 1.89 and 2.04 Å (153° apart) and 1 Bi at 2.34 Å"}, "shortest_distances_of_other_pairs_Å": {"Bi–Ti": 3.21, "Bi–Bi": 3.68, "Ti–Ti": 3.81}, "lowest_mixture_of_other_formulas": [{"formula": "Bi2Ti4O11", "space_group": "C2/c", "share_of_atoms": 0.622, "formation_energy_eV_per_atom": -2.752, "structure_is_from": "the Materials Project"}, {"formula": "Bi12TiO20", "space_group": "I23", "share_of_atoms": 0.378, "formation_energy_eV_per_atom": -1.485, "structure_is_from": "the Materials Project"}], "energy_above_that_mixture_meV_per_atom": -14}, "measured": ["Measured on Bi4Ti3O12 (phase not stated): band gap 2.9 eV.", "Measured on Bi4Ti3O12 (phase not stated): band gap 3.1 eV.", "Measured on Bi4Ti3O12 (orthorhombic layered perovskite (Aurivillius), Aea2): band gap 3.33 eV (powder, UV-vis diffuse reflectance spectroscopy).", "Measured on Bi4Ti3O12 (phase not stated): density 7.85 g/cm³ (298 K, orthorhombic crystals).", "Measured on Bi4Ti3O12 (phase not stated): density 7.8 g/cm³ (single crystal, pycnometric).", "Measured on Ti3Bi4O12 (Fmmm): volume 12.97 Å³/atom (diffraction)."], "notes_on_the_results": {"notes": ["Through their 6 O, Bi1 and Bi2 each share edges with 6 Bi, and corners with 2 Bi (Bi–O–Bi 112 to 114°) and 2 Ti. Through its 7 O, Bi3 shares faces with 2 Ti, edges with 2 Bi and 3 Ti, and corners with 3 Bi and 2 Ti. Through its 8 O, Bi4 shares faces with 2 Ti, edges with 2 Bi and 4 Ti, and corners with 3 Bi and 2 Ti. Through its 6 O, Ti1 shares faces with 2 Bi, edges with 2 Bi, and corners with 2 Bi and 5 Ti (Ti–O–Ti 146 to 157°). Through its 6 O, Ti2 shares a face with 1 Bi, edges with 3 Bi, and corners with 3 Bi and 6 Ti (Ti–O–Ti 151 to 160°). Through its 6 O, Ti3 shares a face with 1 Bi, edges with 2 Bi, and corners with 3 Bi and 5 Ti (Ti–O–Ti 147 to 155°).", "Another structure of this formula, one from the Materials Project in space group Pc, lies 2 meV per atom below the crystal, which counts as a tie, and has nearly the same volume.", "The relaxed crystal is itself among the listed phases, one from the Materials Project, and the Materials Project or the COD lists a sample in its space group.", "No moments survive from a start with parallel spins.", "The band gap is indirect, from a point near k = (1, 0.27, 0) to Γ. The least direct gap lies at Γ. Here k is in the reciprocal axes of the conventional cell.", "Its band edges weren't searched for again with spin–orbit coupling, so its gap with that may be too wide.", "Without spin–orbit coupling, a wide gap in r²SCAN of an oxide of Bi is typically within about 10% of the measured edge of absorption."]}, "run_times": {"relaxation_and_ground_state": ["The learned potential PET-MAD, first guess at the structure, which DFT may not use (38 atoms): 14 s on 4 vCPUs (AMD EPYC).", "r²SCAN single point, 2 runs (38 atoms): 29 s (25 k-points, spin-polarised) and 39 s (100 k-points) on 16 vCPUs (AMD EPYC).", "r²SCAN single point (38 atoms, 20 k-points): 41 s on 4 vCPUs (AMD EPYC).", "r²SCAN relaxation (38 atoms, 25 k-points, 10 steps): 43 s on 16 vCPUs (AMD EPYC).", "r²SCAN single point with band energies, 3 runs (38 atoms, 25 k-points): from 21 s (bands at 14 k-points) to 42 s (bands at 54 k-points) on 16 vCPUs (AMD EPYC), summing to 87 s.", "r²SCAN+SOC single point with band energies (38 atoms, 20 k-points, bands at 11 k-points): 57 s on 16 vCPUs (AMD EPYC).", "Together these used 72 vCPU-minutes."]}}